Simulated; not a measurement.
{"material": "amorphous Si₅₂La₂₅Zr₂₃ oxynitride with 12% N", "nominal_atomic_percent": {"La": 9.03, "N": 7.67, "O": 56.22, "Si": 18.78, "Zr": 8.31}, "how_its_cells_were_made": "The learned potential PET-MAD-S 1.6 cooled 6 melts of about 98 atoms (starting temperature 3900 to 4400 K) at 86 to 98 K/ps, with its pressure corrected to DFT's, to 45% of their starting temperature, and then to 300 K in a few ps. VASP, in r²SCAN+rVV10 without spin, then relaxed each glass's atoms and volume at 0 K. Springs kept the hot anions from pairing. So fast a quench leaves more disorder than a real glass has, and the composition may really crystallise or unmix.", "cell": "Number 2 of 6. One cell's values scatter about the glass's.", "atoms_in_the_cell": {"La": 8, "N": 8, "O": 54, "Si": 19, "Zr": 8}, "structure": {"method": "A learned potential's quench, last relaxed in r²SCAN+rVV10 by our DFT code.", "cubic_cell_side_angstrom": 11.03, "positions_angstrom": {"La": [[6.73, 3.4, 0.37], [4.33, 3.27, 7.92], [5.26, 8.46, 2.82], [10.9, 1.47, 0.05], [8.51, 9.94, 1.52], [6.25, 8.9, 7.15], [2.18, 6.96, 7.58], [3.36, 2.7, 1.97]], "N": [[9.27, 5.63, 4.25], [1.96, 0.59, 1.12], [8.33, 1.91, 5.34], [0.77, 4.42, 4.18], [10.37, 3.44, 9.54], [0.14, 1.78, 4.51], [5.27, 1.15, 4.45], [8.34, 1.96, 8.19]], "O": [[1.42, 9.48, 3.31], [3.07, 7.49, 3.76], [3.07, 2.37, 6.11], [1.52, 4.35, 8.1], [4.73, 6.93, 7.07], [6.57, 8.44, 4.89], [5.78, 7.44, 9.36], [3.51, 10.83, 5.93], [4.6, 3.69, 3.94], [6.46, 8.8, 0.63], [5.75, 2.17, 9.53], [8.46, 0.69, 10.96], [7.68, 6.83, 6.72], [6.85, 4.76, 5.63], [6.31, 5.06, 8.23], [3.37, 9.12, 7.87], [4.31, 0.68, 10.96], [8.8, 4.56, 7.59], [4.6, 4.01, 0.32], [4.34, 10.76, 2.24], [10.26, 0.1, 6.43], [10.37, 0.03, 9.07], [0.39, 5.87, 6.18], [6.17, 10.52, 9.41], [10.53, 2.75, 6.84], [0.56, 9.03, 10.62], [0.19, 8.89, 7.78], [2.72, 1.26, 3.81], [3.21, 9.29, 0.34], [2.96, 5.04, 2.22], [4.0, 0.69, 8.35], [9.12, 5.34, 1.47], [6.03, 1.92, 2.08], [11.0, 6.2, 9.22], [6.08, 2.48, 6.59], [3.0, 5.07, 5.97], [7.8, 7.42, 2.55], [7.29, 4.24, 2.96], [0.41, 7.15, 3.82], [9.27, 7.8, 0.36], [1.57, 4.5, 10.69], [1.7, 7.52, 1.51], [2.4, 7.18, 10.1], [4.68, 6.95, 0.77], [9.65, 3.25, 2.79], [6.78, 10.46, 2.9], [7.11, 6.23, 0.2], [3.95, 5.43, 9.1], [5.48, 6.3, 3.77], [8.53, 9.02, 8.87], [0.96, 2.59, 2.12], [10.31, 0.21, 1.98], [1.57, 0.14, 7.71], [7.18, 11.03, 7.07]], "Si": [[5.16, 6.25, 8.44], [7.48, 5.25, 7.06], [0.12, 3.07, 3.41], [7.45, 1.57, 6.77], [3.08, 10.63, 7.49], [5.99, 7.44, 10.99], [3.69, 1.19, 5.09], [8.87, 4.64, 2.95], [1.64, 7.91, 3.12], [9.98, 1.57, 5.68], [9.5, 3.17, 8.14], [0.54, 4.63, 9.43], [5.13, 0.68, 9.57], [3.36, 10.8, 0.88], [5.65, 0.56, 2.93], [8.37, 6.74, 1.17], [1.91, 8.33, 0.09], [10.92, 5.83, 4.63], [0.07, 10.53, 7.71]], "Zr": [[8.2, 0.04, 9.09], [3.21, 5.56, 0.26], [10.21, 8.08, 9.46], [7.32, 6.63, 4.58], [6.44, 2.98, 4.46], [1.36, 3.78, 6.1], [3.7, 5.47, 4.08], [1.01, 0.36, 2.98]]}}, "density": {"method": "The volume that VASP's r²SCAN+rVV10 gave after the learned potential's quench.", "known_error": "It was 4% from the measured density (root mean square) in 45 oxide glasses and dense films.", "g_per_cm3": 4.15}, "thermal_conductivity": {"method": "Calculated by the harmonic theory of Allen and Feldman, in r²SCAN+rVV10 without spin, by our plane-wave PAW DFT code. That relaxed the cell's atoms again at its volume, to 0.003 eV/Å, and found its force constants by perturbation theory, at 500 eV and Γ. They were interpolated to 4×4×4 wavevectors, with the long-ranged forces of the Born charges. A mode's diffusivity sums its couplings to the others by the heat flux, and we gave that sum's delta function a Gaussian's standard deviation of 1.3 meV, which is four spacings of the lower half of the modes. The modes have Bose–Einstein statistics, and the structure is frozen at every temperature. Anharmonicity, the long free paths of sound waves, any electrons' heat and a film's interfaces are left out.", "known_error": "It usually reads low, and it failed its check on films. For about 55 bulk oxide glasses at room temperature, it gave a median 0.8 of the measured value, and 0.65 to 1.1 for eight in ten. About a quarter of those were measured as diffusivities, which we multiplied by our own heat capacities. For 19 oxide and nitride films the median was 0.8 too, but that range was 0.5 to 1.6, and it predicted the changes between one laboratory's films no better than assuming none. In–Zn and In–Ga–Zn oxides read 0.45 to 0.75, and no oxide of Hf or Zr could be checked. Other temperatures are nearly unchecked, and the cold values can be much lower still, as Si₃N₄'s was at 100 K.", "at_300_k_w_per_m_k": 0.735, "along_x_y_and_z_at_300_k_w_per_m_k": [0.758, 0.751, 0.696], "by_temperature_w_per_m_k": {"100 K": 0.375, "150 K": 0.515, "200 K": 0.613, "250 K": 0.683, "300 K": 0.735, "400 K": 0.804, "500 K": 0.846, "600 K": 0.873}}, "dielectric_response": {"method": "Perturbation theory in r²SCAN+rVV10 by our DFT code, on a shifted 2×2×2 mesh, with the ions' part from the harmonic modes at Γ. One soft mode can dominate that part in a cell.", "known_error": "These weren't themselves checked against measurements. In 356 oxide cells both constants were a median 2% above those of a method in VASP, whose static constant erred by about 25% against measured oxides. That one was 1.6 to 1.8 times too high for five of nine films with much La or Zr, and only 0.4 to 0.6 of the four highest measured constants, those of Nb₂O₅, SrTa₂O₆, LaLuO₃ and a bismuth borate.", "electronic_dielectric_constant": 3.44, "static_dielectric_constant": 13.8, "mean_born_charges_e": {"La": 4.08, "N": -2.43, "O": -2.11, "Si": 3.31, "Zr": 4.75}}, "run_times": ["r²SCAN+rVV10 relaxation, perturbation theory with a field and Allen–Feldman sums in our DFT code (97 atoms): 531 s on 16 vCPUs (AMD EPYC)."]}